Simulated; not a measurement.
{"property": "XPS core-level shifts at a defect", "host": "hexagonal La₂O₃", "formula": "La2O3", "space_group": "P-3m1", "defect": "Hf on a site of La next to a vacancy of O", "symbol": "Hf_La–v_O(+1)", "charge": 1, "series": ["Core-level shifts of Hf in hexagonal La₂O₃", "Core-level shifts of the host's atoms around a guest on a site of La next to a vacancy of O in hexagonal La₂O₃"], "method": "Every value is calculated by DFT, and not measured, in the plane-wave PAW program VASP 6.6.1. The cell has 120 sites, on a lattice from r²SCAN in our DFT code, with one mean-value k-point, a cutoff of 410 eV and the PAW files Hf_sv_GW, La and O. The start is the lowest state of this charge in an earlier search of many sites, shapes and spins, in r²SCAN and HSE06. Its relaxation is in the meta-GGA r²SCAN, as a closed shell. That state's bonds, charges and core levels are used to choose at most three atoms, within 5.5 Å of the defect. On that structure, r²SCAN, the screened hybrid HSE06 and the GGA PBEsol give each one's binding energy as the difference of two total energies (ΔSCF), without and with a whole core hole. Its electron leaves the cell, the valence electrons relax, and the atoms and the other core electrons are held. The hole has no spin, and there is no spin–orbit coupling. Such an energy holds a constant of the PAW file, so only its shift is given, from a reference in the same supercell. Our own code aligns each cell with the perfect one by its far atoms' core levels, and takes out the potential of a charged defect's images, as Kumagai and Oba's point charges (Phys. Rev. B 89, 195205) in the crystal's calculated static permittivity. Bader charges are from critic2, with the smooth valence density summed in the whole density's basins, so they can differ from all-electron ones. The warm-ups start from neutral atoms' density, which in a charged cell draws a harmless warning from VASP's mixer (BRMIX).", "definitions": "A positive shift is to a higher binding energy. It's that between two peaks of one sample, with one Fermi level, in the limit of few defects. A defect that moves the Fermi level also moves all the peaks together, which isn't counted. A charged defect's own potential is counted, with no screening by free carriers or by a nearby defect of the other sign. The initial-state part is from the Kohn–Sham core level in the ground state, and the screening part is the rest, which is negative where the electrons screen the hole better than at the reference. The final state is the one that an SCF with a closed shell reached, and there are no satellites, widths or intensities. Few atoms lie beside a dilute defect, so a shift doesn't show that its peak could be seen. A small v is a vacancy.", "lab_check": "This method missed its lab check, whose mark was a mean miss of 25%. On 36 shifts of a host's atom with one or two known bonds changed, r²SCAN's mean miss was 0.63 eV, or 56% of the measured shifts' mean size (59% in HSE06 and 52% in PBEsol). Of the 34 that were measured at 0.3 eV or more, it gave 33 the right sign and 1 almost no shift, but it gave the smaller shift of Si–H in silicon the wrong sign. All are lines of O, C, Si, Ge or As, so no metal's line was checked, and none was measured at a lone defect in a bulk crystal. They are of the same bond at a surface, at an interface or in a film, where its strain, screening and charge differ. Our shift was too large in 13 of the 14 where our defect was charged (mostly O–H), and too small in 15 of the 22 where it was neutral. On 6 shifts between two forms of a guest, mostly in heavily doped or implanted samples, r²SCAN's mean miss was 2.55 eV (89%), with every sign right. Most of that miss is from two shifts in SiO₂ between forms of opposite charge, which it made about 2.5 times too large.", "known_error": "In our tests in r²SCAN, a cell about twice as large moved 35 shifts at 16 charged defects by a mean 0.02 eV (1.5% of their mean size) and at most 0.08, and 12 shifts at 6 neutral ones by a mean 0.04 eV (6%) and at most 0.15, at a deep defect in silicon. A cutoff of 600 eV with harder PAW files for the light elements moved 20 shifts by a mean 0.01 eV (0.7%). Like atoms' core levels in the perfect cells differ by up to 0.04 eV, and mostly by under 0.01, so a shift of under 0.1 eV means little. Searching 61 defects again, with three times the random moves, found a lower state at 7 of their 183 stable charges (4%).", "notes": ["In r²SCAN 0.19 electrons lie in Bader basins with no nucleus, in the vacancy or in bonds, and no atom's charge counts them.", "In our tests on a few gas molecules, this PAW file for Hf, with its frozen core, made Hf 4f shifts from the HfO₂ molecule's line about 0.3 eV (19%) larger than all-electron ΔSCF's in PySCF."], "lines": [{"line": "Hf 4f", "atom": "Hf1", "which": "the defect's own Hf", "neighbours_in_r²SCAN": "5 O at 2.04 to 2.20 Å", "Bader_charge_in_r²SCAN_e": 2.07, "against": "the line of Hf_La(+1) in the same crystal", "note": "With the hole the far atoms feel only part of the charge that they do of a hole in the perfect crystal (73% in r²SCAN and 75% in PBEsol). So some charge may have fallen towards that hole, or another final state may lie close by, and this shift is less sure.", "shift_eV": {"r²SCAN": -0.53, "HSE06": -0.52, "PBEsol": -0.4}, "agreement_between_methods": "The three methods agree on the sign. They span 0.13 eV, or 27% of their mean size.", "parts_in_r²SCAN_eV": {"initial_state": 0.0, "screening": -0.53}, "alignment_and_images_included_in_r²SCAN_eV": -0.03, "reference_sites_in_r²SCAN": [{"neighbours": "6 O at 2.11 to 2.17 Å", "Bader_charge_e": 2.59}]}, {"line": "O 1s", "atom": "O6", "which": "the O whose bonds the defect changes most, or one of several such, which is on or near a site of its own, 2.2 Å from the nearest part of the defect", "neighbours_in_r²SCAN": "1 Hf at 2.20 Å, 4 La at 2.67 to 2.79 Å and 2 O at 2.75 to 2.78 Å", "Bader_charge_in_r²SCAN_e": -1.43, "against": "the line of O on the same kind of site in the perfect crystal", "shift_eV": {"r²SCAN": 0.28, "HSE06": 0.28, "PBEsol": 0.26}, "shift_from_the_mean_line_of_all_its_sites_eV": {"r²SCAN": 0.01, "HSE06": 0.02, "PBEsol": 0.0}, "agreement_between_methods": "The three methods agree on the sign. They span 0.02 eV, or 7% of their mean size.", "parts_in_r²SCAN_eV": {"initial_state": 0.25, "screening": 0.03}, "alignment_and_images_included_in_r²SCAN_eV": 0.0, "reference_sites_in_r²SCAN": [{"is_this_atom's": true, "share": 0.33, "neighbours": "6 La at 2.73 Å", "Bader_charge_e": -1.44, "shift_from_the_mean_eV": -0.26}, {"share": 0.67, "neighbours": "4 La at 2.37 to 2.45 Å", "Bader_charge_e": -1.36, "shift_from_the_mean_eV": 0.13}]}, {"line": "O 1s", "atom": "O2", "which": "of the O at and around the defect, the one with the largest initial-state shift, which is on or near a site of its own, 2.0 Å from the nearest part of the defect", "neighbours_in_r²SCAN": "1 Hf at 2.04 Å and 3 La at 2.43 to 2.48 Å", "Bader_charge_in_r²SCAN_e": -1.36, "against": "the line of O on the same kind of site in the perfect crystal", "shift_eV": {"r²SCAN": 0.45, "HSE06": 0.46, "PBEsol": 0.45}, "shift_from_the_mean_line_of_all_its_sites_eV": {"r²SCAN": 0.58, "HSE06": 0.59, "PBEsol": 0.57}, "agreement_between_methods": "The three methods agree on the sign. They span 0.01 eV, or 2% of their mean size.", "parts_in_r²SCAN_eV": {"initial_state": 0.43, "screening": 0.02}, "alignment_and_images_included_in_r²SCAN_eV": 0.0, "reference_sites_in_r²SCAN": [{"share": 0.33, "neighbours": "6 La at 2.73 Å", "Bader_charge_e": -1.44, "shift_from_the_mean_eV": -0.26}, {"is_this_atom's": true, "share": 0.67, "neighbours": "4 La at 2.37 to 2.45 Å", "Bader_charge_e": -1.36, "shift_from_the_mean_eV": 0.13}]}], "structure_in_r²SCAN": {"shape": "One Hf lies 0.32 Å from a 7-fold site of La, with 5 O at 2.04 to 2.20 Å. A 6-fold site of O is empty, 2.89 Å from the Hf. The empty site of O is of kind 1 of 2, which has 6 La at 2.73 Å in the perfect crystal.", "largest_force_eV_per_Å": 0.03, "triplet_above_the_closed_shell_at_this_structure_and_k_point_eV": 0.75, "nearest_and_most_shifted_atoms": {"columns": "atom, x, y and z (Å from the defect's middle), Bader charge (e), and initial-state shift (eV; Hf 4f, La 3d and O 1s) from its own site in the perfect crystal, or for one of the defect's own atoms from its reference", "rows": ["Hf1 0.095 -1.136 -0.886 +2.07 +0.00", "O2 1.724 -0.001 -1.340 -1.36 +0.43", "O3 -0.165 -3.160 -1.276 -1.36 +0.33", "O4 -1.745 -0.188 -1.177 -1.39 +0.38", "O5 0.007 -1.134 -3.006 -1.35 +0.30", "O6 1.482 -1.986 0.591 -1.43 +0.25", "La7 1.841 -0.030 2.374 +1.96 -0.02", "La8 -2.064 2.191 -0.640 +1.95 +0.14", "La9 -2.107 -0.074 2.424 +1.99 -0.04", "La10 1.918 2.325 -0.672 +1.96 +0.03", "La11 -0.096 3.505 2.413 +1.97 -0.03", "O12 1.833 2.261 3.002 -1.38 +0.07", "O13 -2.005 2.229 3.043 -1.38 +0.08", "O14 -0.116 3.396 -1.285 -1.37 +0.11", "O15 -0.116 -1.123 3.123 -1.36 +0.01", "O16 -2.224 -2.388 1.031 -1.42 -0.04", "La17 3.802 -1.079 -0.630 +2.09 +0.24", "La18 1.795 -4.471 -0.629 +2.09 +0.28", "La19 -0.113 3.395 -3.724 +2.09 +0.19"]}, "references": {"Hf_La(+1)": "One O lies between the sites, with 4 La at 2.30 to 2.57 Å and 3 O at 2.85 to 2.87 Å. One Hf lies on a 7-fold site of La, with 6 O at 2.11 to 2.17 Å. A 4-fold site of O is empty, 1.06 Å from the O and 2.64 Å from the Hf. Those two atoms are 3.70 Å apart. The empty site of O is of kind 2 of 2, which has 4 La at 2.37 to 2.45 Å in the perfect crystal."}, "primitive_cell_Å": ["3.9352 0.0000 0.0000", "-1.9676 3.4080 0.0000", "0.0000 0.0000 6.1270"], "supercell_matrix": [[2, 4, 0], [2, -2, 0], [-1, -2, -2]], "nearest_image_Å": 13.6}, "run_times": ["r²SCAN relaxation in VASP, with core levels and a triplet's single point, 2 runs (119 to 120 atoms): 2,678 to 3,326 s each on 16 vCPUs (AMD EPYC).", "r²SCAN relaxation of the perfect cell in VASP, with core levels (120 atoms): 1,021 s on 16 vCPUs (AMD EPYC).", "r²SCAN single point in VASP, and its Bader charges in critic2, 3 runs (119 to 120 atoms): 481 to 1,720 s each on 16 vCPUs (AMD EPYC).", "r²SCAN single points without a core hole and with each, in VASP, from a semilocal warm-up, 3 runs (119 to 120 atoms): 1,799 to 3,783 s each on 16 vCPUs (AMD EPYC, Intel Xeon).", "HSE06 single point without a core hole, in VASP, from a semilocal warm-up, 3 runs (119 to 120 atoms): 1,581 to 1,840 s each on 16 vCPUs (AMD EPYC, Intel Xeon).", "HSE06 single point with a core hole, in VASP, from a semilocal warm-up, 6 runs (119 to 120 atoms): 1,027 to 1,901 s each on 16 vCPUs (AMD EPYC, Intel Xeon).", "PBEsol single points without a core hole and with each, in VASP, from a semilocal warm-up, 3 runs (119 to 120 atoms): 527 to 1,046 s each on 16 vCPUs (AMD EPYC).", "PBEsol single point without a core hole, in VASP, from a semilocal warm-up (120 atoms): 292 s on 16 vCPUs (AMD EPYC)."]}